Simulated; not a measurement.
{"series": "added O, on bare Pd(100)", "what_changes": "the coverage", "about": "These values are gathered from the members' own records, and the series may have further members that aren't given here. A pair of members is compared in the methods that have both. The methods disagree on it if two put it in opposite orders, each by more than any stated margin, and it's otherwise too close to tell if one is within that margin. Signs are counted likewise. A percentage is null where the mean size is within the margin. Agreement between methods doesn't show that they're right.", "quantities": [{"quantity": "the mean energy of 1/2 O₂(g) → O(surface), in eV", "methods_and_checks": ["r²SCAN+rVV10, on the lowest structures that a search on learned potentials and DFT's relaxations found. A mean or a change counts from the starting surface. RPBE and rev-vdW-DF2 are single points on the r²SCAN+rVV10 structures and lattice, and of those only rev-vdW-DF2 has dispersion. The cell keeps the untreated lattice, so a modified layer can be strained. Energies have no zero-point, thermal or spin–orbit terms, and none is a barrier. Against measurements, r²SCAN+rVV10 overbound atoms on metals by a mean 12% of their bonds (28% for halogens), where RPBE erred by 5%, and its shifts of levels were off by 38%. Both missed our marks."], "members": [{"member": "0.8 per nm², or 1/16 for each (1×1) cell of the unreconstructed face", "note": "The added atoms lie on the surface, and break none of its back bonds. Its own record lists a doubt.", "r²SCAN+rVV10": -1.38, "RPBE": -0.83, "rev-vdW-DF2": -1.34}, {"member": "3.3 per nm², or 1/4 for each (1×1) cell of the unreconstructed face", "note": "The added atoms lie on the surface, and break none of its back bonds. Its own record lists a doubt.", "r²SCAN+rVV10": -1.5, "RPBE": -0.93, "rev-vdW-DF2": -1.44}, {"member": "6.6 per nm², or 1/2 for each (1×1) cell of the unreconstructed face", "note": "Back bonds broken in the cell: 16. Added atoms that lie beneath a neighbour: 4. Atoms other than H, N, O, S and halogens that lie over 1.2 Å from the starting places that they best match: 8 Pd (up to 1.5 Å). With so many moved, another matching of the atoms could give far fewer broken and new bonds. New bonds among the surface's own atoms: 4 Pd–Pd. Its own record lists a doubt.", "r²SCAN+rVV10": -1.34, "RPBE": -0.74, "rev-vdW-DF2": -1.22}, {"member": "9.9 per nm², or 3/4 for each (1×1) cell of the unreconstructed face", "note": "Back bonds broken in the cell: 28. Added atoms that lie beneath a neighbour: 4. Atoms other than H, N, O, S and halogens that lie over 1.2 Å from the starting places that they best match: 8 Pd (up to 1.5 Å). With so many moved, another matching of the atoms could give far fewer broken and new bonds. New bonds among the surface's own atoms: 12 Pd–Pd. Its own record lists a doubt.", "r²SCAN+rVV10": -1.26, "RPBE": -0.68, "rev-vdW-DF2": -1.17}, {"member": "13.2 per nm², or 1 for each (1×1) cell of the unreconstructed face", "note": "Back bonds broken in the cell: 32. Added atoms that lie beneath a neighbour: 8. Atoms other than H, N, O, S and halogens that lie over 1.2 Å from the starting places that they best match: 8 Pd (up to 1.6 Å). With so many moved, another matching of the atoms could give far fewer broken and new bonds. New bonds among the surface's own atoms: 8 Pd–Pd. Its own record lists a doubt.", "r²SCAN+rVV10": -1.18, "RPBE": -0.5, "rev-vdW-DF2": -1.04}, {"member": "19.8 per nm², or 3/2 for each (1×1) cell of the unreconstructed face", "note": "Back bonds broken in the cell: 56. Added atoms that lie beneath a neighbour: 12. Atoms other than H, N, O, S and halogens that lie over 1.2 Å from the starting places that they best match: 8 Pd (up to 1.8 Å). With so many moved, another matching of the atoms could give far fewer broken and new bonds. New bonds among the surface's own atoms: 12 Pd–Pd. Its own record lists a doubt.", "r²SCAN+rVV10": -1.09, "RPBE": -0.47, "rev-vdW-DF2": -0.98}, {"member": "26.4 per nm², or 2 for each (1×1) cell of the unreconstructed face", "note": "Back bonds broken in the cell: 128. Added atoms that lie beneath a neighbour: 16. Atoms other than H, N, O, S and halogens that lie over 1.2 Å from the starting places that they best match: 24 Pd (up to 2.7 Å; 8 lifted by over 1.5 Å, and at most 2.4). With so many moved, another matching of the atoms could give far fewer broken and new bonds. New bonds among the surface's own atoms: 16 Pd–Pd. The added atoms have parted a group of 8 of its own atoms from the rest, so which atom came from where is unsure. Its own record lists a doubt.", "r²SCAN+rVV10": -1.06, "RPBE": -0.45, "rev-vdW-DF2": -0.96}], "agreement": {"margin": 0.03, "all methods": {"on_each_member's_sign": {"agree": 7, "disagree": 0}, "on_each_pair's_order": {"agree": 19, "disagree": 0, "too_close_to_tell": 2}}, "RPBE against r²SCAN+rVV10": {"on_each_member's_sign": {"agree": 7, "disagree": 0}, "on_each_pair's_order": {"agree": 19, "disagree": 0, "too_close_to_tell": 2}, "mean_difference": 0.601, "mean_absolute_difference_as_percent_of_the_mean_size": 47.8, "mean_absolute_difference_in_changes_between_members_as_percent_of_their_mean_size": 25.2}, "rev-vdW-DF2 against r²SCAN+rVV10": {"on_each_member's_sign": {"agree": 7, "disagree": 0}, "on_each_pair's_order": {"agree": 20, "disagree": 0, "too_close_to_tell": 1}, "mean_difference": 0.0943, "mean_absolute_difference_as_percent_of_the_mean_size": 7.5, "mean_absolute_difference_in_changes_between_members_as_percent_of_their_mean_size": 21.4}}}, {"quantity": "the change of the work function, in eV", "methods_and_checks": [{"for": ["0.8 per nm², or 1/16 for each (1×1) cell of the unreconstructed face", "3.3 per nm², or 1/4 for each (1×1) cell of the unreconstructed face"], "about": "r²SCAN+rVV10, on the lowest structures that a search on learned potentials and DFT's relaxations found. A mean or a change counts from the starting surface. RPBE and rev-vdW-DF2 are single points on the r²SCAN+rVV10 structures and lattice, and of those only rev-vdW-DF2 has dispersion. The cell keeps the untreated lattice, so a modified layer can be strained. Energies have no zero-point, thermal or spin–orbit terms, and none is a barrier. Against measurements, r²SCAN+rVV10 overbound atoms on metals by a mean 12% of their bonds (28% for halogens), where RPBE erred by 5%, and its shifts of levels were off by 38%. Both missed our marks."}, {"for": ["6.6 per nm², or 1/2 for each (1×1) cell of the unreconstructed face", "9.9 per nm², or 3/4 for each (1×1) cell of the unreconstructed face", "13.2 per nm², or 1 for each (1×1) cell of the unreconstructed face", "19.8 per nm², or 3/2 for each (1×1) cell of the unreconstructed face", "26.4 per nm², or 2 for each (1×1) cell of the unreconstructed face"], "about": "r²SCAN+rVV10, on the lowest structures that a search on learned potentials and DFT's relaxations found. A mean or a change counts from the starting surface. RPBE and rev-vdW-DF2 are single points on the r²SCAN+rVV10 structures and lattice, and of those only rev-vdW-DF2 has dispersion. The cell keeps the untreated lattice, so a modified layer can be strained. Energies have no zero-point, thermal or spin–orbit terms, and none is a barrier. Against measurements, r²SCAN+rVV10 overbound atoms on metals by a mean 12% of their bonds (28% for halogens), where RPBE erred by 5%, and its shifts of levels were off by 38%. Both missed our marks. A rebuilt layer's shift of levels depends on the structure that its search ended in, which all the methods share. In 76 such layers a second search moved it by a mean 22% (0.24 eV) in r²SCAN+rVV10, and by up to 2 eV, with a change of sign. It moved 78 plain overlayers' shifts by a mean 4%, and seven of those by 0.05 to 0.5 eV."}], "members": [{"member": "0.8 per nm², or 1/16 for each (1×1) cell of the unreconstructed face", "note": "Its own record lists a doubt.", "r²SCAN+rVV10": 0.12, "RPBE": 0.09, "rev-vdW-DF2": 0.09}, {"member": "3.3 per nm², or 1/4 for each (1×1) cell of the unreconstructed face", "note": "Its own record lists a doubt.", "r²SCAN+rVV10": 0.45, "RPBE": 0.37, "rev-vdW-DF2": 0.35}, {"member": "6.6 per nm², or 1/2 for each (1×1) cell of the unreconstructed face", "note": "Its own record lists a doubt.", "r²SCAN+rVV10": 0.56, "RPBE": 0.46, "rev-vdW-DF2": 0.44}, {"member": "9.9 per nm², or 3/4 for each (1×1) cell of the unreconstructed face", "note": "Its own record lists a doubt.", "r²SCAN+rVV10": 0.88, "RPBE": 0.71, "rev-vdW-DF2": 0.69}, {"member": "13.2 per nm², or 1 for each (1×1) cell of the unreconstructed face", "note": "Its own record lists a doubt.", "r²SCAN+rVV10": 1.08, "RPBE": 0.89, "rev-vdW-DF2": 0.86}, {"member": "19.8 per nm², or 3/2 for each (1×1) cell of the unreconstructed face", "note": "Its own record lists a doubt.", "r²SCAN+rVV10": 1.8, "RPBE": 1.58, "rev-vdW-DF2": 1.52}, {"member": "26.4 per nm², or 2 for each (1×1) cell of the unreconstructed face", "note": "Its own record lists a doubt.", "r²SCAN+rVV10": 1.51, "RPBE": 1.29, "rev-vdW-DF2": 1.25}], "agreement": {"margin": 0.03, "all methods": {"on_each_member's_sign": {"agree": 7, "disagree": 0}, "on_each_pair's_order": {"agree": 21, "disagree": 0}}, "RPBE against r²SCAN+rVV10": {"on_each_member's_sign": {"agree": 7, "disagree": 0}, "on_each_pair's_order": {"agree": 21, "disagree": 0}, "mean_difference": -0.144, "mean_absolute_difference_as_percent_of_the_mean_size": 15.8, "mean_absolute_difference_in_changes_between_members_as_percent_of_their_mean_size": 12.2}, "rev-vdW-DF2 against r²SCAN+rVV10": {"on_each_member's_sign": {"agree": 7, "disagree": 0}, "on_each_pair's_order": {"agree": 21, "disagree": 0}, "mean_difference": -0.171, "mean_absolute_difference_as_percent_of_the_mean_size": 18.8, "mean_absolute_difference_in_changes_between_members_as_percent_of_their_mean_size": 15.2}}}, {"quantity": "the energy to take off Pd(g), in eV", "methods_and_checks": ["r²SCAN+rVV10. Each value is one local removal from the lowest structure that a search found, with ligands from within 5 Å. What stays behind was only relaxed, so a value is an upper bound, and can jump by several eV between members with the atom that was within reach and how well its hole heals. All the methods share those structures, so their agreement doesn't make such a jump a trend in etching. None has been checked against a measurement. RPBE and rev-vdW-DF2 are single points on the r²SCAN+rVV10 structures and lattice, and of those only rev-vdW-DF2 has dispersion. The cell keeps the untreated lattice, so a modified layer can be strained. Energies have no zero-point, thermal or spin–orbit terms, and none is a barrier."], "members": [{"member": "0.8 per nm², or 1/16 for each (1×1) cell of the unreconstructed face", "note": "Bonds cut: 8 Pd–Pd and 1 Pd–O. Its own record lists a doubt.", "r²SCAN+rVV10": 4.96, "RPBE": 3.35, "rev-vdW-DF2": 4.48}, {"member": "3.3 per nm², or 1/4 for each (1×1) cell of the unreconstructed face", "note": "Bonds cut: 8 Pd–Pd and 1 Pd–O. Its own record lists a doubt.", "r²SCAN+rVV10": 5.01, "RPBE": 3.37, "rev-vdW-DF2": 4.51}, {"member": "6.6 per nm², or 1/2 for each (1×1) cell of the unreconstructed face", "note": "Bonds cut: 5 Pd–Pd and 2 Pd–O. Its own record lists a doubt.", "r²SCAN+rVV10": 4.83, "RPBE": 3.31, "rev-vdW-DF2": 4.21}, {"member": "9.9 per nm², or 3/4 for each (1×1) cell of the unreconstructed face", "note": "Bonds cut: 8 Pd–Pd and 1 Pd–O. Its own record lists a doubt.", "r²SCAN+rVV10": 5.19, "RPBE": 3.7, "rev-vdW-DF2": 4.7}, {"member": "13.2 per nm², or 1 for each (1×1) cell of the unreconstructed face", "note": "Bonds cut: 6 Pd–Pd and 4 Pd–O. Its own record lists a doubt.", "r²SCAN+rVV10": 5.24, "RPBE": 3.09, "rev-vdW-DF2": 4.31}, {"member": "19.8 per nm², or 3/2 for each (1×1) cell of the unreconstructed face", "note": "Bonds cut: 4 Pd–Pd and 4 Pd–O. Its own record lists a doubt.", "r²SCAN+rVV10": 5.92, "RPBE": 3.57, "rev-vdW-DF2": 4.94}, {"member": "26.4 per nm², or 2 for each (1×1) cell of the unreconstructed face", "note": "Bonds cut: 3 Pd–Pd and 4 Pd–O. Its own record lists a doubt.", "r²SCAN+rVV10": 5.47, "RPBE": 3.2, "rev-vdW-DF2": 4.6}], "agreement": {"margin": 0.03, "all methods": {"on_each_member's_sign": {"agree": 7, "disagree": 0}, "on_each_pair's_order": {"agree": 11, "disagree": 9, "too_close_to_tell": 1}}, "RPBE against r²SCAN+rVV10": {"on_each_member's_sign": {"agree": 7, "disagree": 0}, "on_each_pair's_order": {"agree": 11, "disagree": 9, "too_close_to_tell": 1}, "mean_difference": -1.86, "mean_absolute_difference_as_percent_of_the_mean_size": 35.6, "mean_absolute_difference_in_changes_between_members_as_percent_of_their_mean_size": 102.2}, "rev-vdW-DF2 against r²SCAN+rVV10": {"on_each_member's_sign": {"agree": 7, "disagree": 0}, "on_each_pair's_order": {"agree": 16, "disagree": 4, "too_close_to_tell": 1}, "mean_difference": -0.696, "mean_absolute_difference_as_percent_of_the_mean_size": 13.3, "mean_absolute_difference_in_changes_between_members_as_percent_of_their_mean_size": 60.8}}}, {"quantity": "the energy to take off PdO(g), in eV", "methods_and_checks": ["r²SCAN+rVV10. Each value is one local removal from the lowest structure that a search found, with ligands from within 5 Å. What stays behind was only relaxed, so a value is an upper bound, and can jump by several eV between members with the atom that was within reach and how well its hole heals. All the methods share those structures, so their agreement doesn't make such a jump a trend in etching. None has been checked against a measurement. RPBE and rev-vdW-DF2 are single points on the r²SCAN+rVV10 structures and lattice, and of those only rev-vdW-DF2 has dispersion. The cell keeps the untreated lattice, so a modified layer can be strained. Energies have no zero-point, thermal or spin–orbit terms, and none is a barrier."], "members": [{"member": "0.8 per nm², or 1/16 for each (1×1) cell of the unreconstructed face", "note": "Bonds cut: 8 Pd–Pd and 4 Pd–O. It had none of its 1 ligand, and took 1 from other atoms. Its own record lists a doubt.", "r²SCAN+rVV10": 6.09, "RPBE": 4.32, "rev-vdW-DF2": 5.71}, {"member": "3.3 per nm², or 1/4 for each (1×1) cell of the unreconstructed face", "note": "Bonds cut: 3 Pd–O and 8 Pd–Pd. It had 1 of its 1 ligand already. Its own record lists a doubt.", "r²SCAN+rVV10": 6.33, "RPBE": 4.5, "rev-vdW-DF2": 5.9}, {"member": "6.6 per nm², or 1/2 for each (1×1) cell of the unreconstructed face", "note": "Bonds cut: 5 Pd–O and 6 Pd–Pd. It had none of its 1 ligand, and took 1 from other atoms. Its own record lists a doubt.", "r²SCAN+rVV10": 5.47, "RPBE": 3.81, "rev-vdW-DF2": 4.92}, {"member": "9.9 per nm², or 3/4 for each (1×1) cell of the unreconstructed face", "note": "Bonds cut: 5 Pd–Pd and 3 Pd–O. It had 1 of its 1 ligand already. Its own record lists a doubt.", "r²SCAN+rVV10": 5.61, "RPBE": 3.5, "rev-vdW-DF2": 5.03}, {"member": "13.2 per nm², or 1 for each (1×1) cell of the unreconstructed face", "note": "Bonds cut: 6 Pd–Pd and 5 Pd–O. It had 1 of its 1 ligand already. Its own record lists a doubt.", "r²SCAN+rVV10": 6.14, "RPBE": 3.67, "rev-vdW-DF2": 5.18}, {"member": "19.8 per nm², or 3/2 for each (1×1) cell of the unreconstructed face", "note": "Bonds cut: 4 Pd–Pd and 5 Pd–O. It had 1 of its 1 ligand already. Its own record lists a doubt.", "r²SCAN+rVV10": 6.64, "RPBE": 3.9, "rev-vdW-DF2": 5.6}, {"member": "26.4 per nm², or 2 for each (1×1) cell of the unreconstructed face", "note": "Bonds cut: 6 Pd–O and 3 Pd–Pd. It had 1 of its 1 ligand already. Its own record lists a doubt.", "r²SCAN+rVV10": 6.71, "RPBE": 3.93, "rev-vdW-DF2": 5.8}], "agreement": {"margin": 0.03, "all methods": {"on_each_member's_sign": {"agree": 7, "disagree": 0}, "on_each_pair's_order": {"agree": 13, "disagree": 7, "too_close_to_tell": 1}}, "RPBE against r²SCAN+rVV10": {"on_each_member's_sign": {"agree": 7, "disagree": 0}, "on_each_pair's_order": {"agree": 13, "disagree": 7, "too_close_to_tell": 1}, "mean_difference": -2.19, "mean_absolute_difference_as_percent_of_the_mean_size": 35.7, "mean_absolute_difference_in_changes_between_members_as_percent_of_their_mean_size": 98.7}, "rev-vdW-DF2 against r²SCAN+rVV10": {"on_each_member's_sign": {"agree": 7, "disagree": 0}, "on_each_pair's_order": {"agree": 17, "disagree": 4}, "mean_difference": -0.693, "mean_absolute_difference_as_percent_of_the_mean_size": 11.3, "mean_absolute_difference_in_changes_between_members_as_percent_of_their_mean_size": 56.5}}}]}